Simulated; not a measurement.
{"formula": "La4Ni3O10", "space_group": "Cmce", "property": "relaxed structure and ground state", "method": {"name": "PBE0", "program": "dft", "in_general": "The crystal is relaxed with density functional theory in a plane-wave PAW code, using PBE0, a hybrid functional with a quarter of exact exchange, with spin. DFT starts from a learned potential's guess (PET-MAD or PET-OMat) where that lies near the starting structure, and from the starting structure too where the guess goes far. A few collinear magnetic orders are tried wherever a moment survives, and the relaxation keeps the starting symmetry unless such an order lowers it. All this is at 0 K, for perfectly ordered crystals, without zero-point energy, spin–orbit coupling, a Hubbard U or long-range dispersion forces. Here r²SCAN relaxes each crystal first and searches its magnetic orders. PBE0 then relaxes it again on a coarser k-mesh, and its energy is corrected to the usual mesh by the change that r²SCAN shows between the two. In HSE06, where we tested it, that leaves an error of about 2 meV per atom in an insulator, and up to 20 in a metal. Where both functionals give a crystal no moments and a gap of over 0.15 eV, and r²SCAN shows that the coarser mesh displaces its structure, that is corrected in the same way.", "caveats": ["Elemental Ni's magnetic order and energy are in doubt, since its d orbitals have several states. In our tests in HSE06, a ferromagnet of lower symmetry lay 0.05 eV per atom below the cubic one that was compared."]}, "notes": ["PBE0 began from r²SCAN's result, and ran on a coarser k-mesh. Its energy is corrected to the usual mesh by the change that r²SCAN shows between the two, which in a metal leaves it uncertain by 5 to 20 meV per atom.", "Elemental Ni's magnetic order and energy are in doubt, since its d orbitals have several states. In our tests in HSE06, a ferromagnet of lower symmetry lay 0.05 eV per atom below the cubic one that was compared."], "caution": "Some of these results are doubtful; see the notes after them.", "values": {"volume_Å3_per_atom": 12.19, "density_g_per_cm3": 7.15, "formation_energy_eV_per_atom": -2.619, "magnetic_order": "ferromagnetic", "net_spin_moment_μB_per_formula_unit": 4.0, "largest_atomic_spin_moment_μB": 1.46}, "structure": {"cell": {"a": 5.404, "b": 27.847, "c": 5.507}, "sites": [["La", "8f", 0, 0.0679, 0.4972], ["La", "8f", 0, 0.1988, 0.4877], ["Ni", "4a", 0, 0, 0], ["Ni", "8f", 0, 0.1385, 0.9978], ["O", "8e", 0.25, 0.0112, 0.25], ["O", "8e", 0.25, 0.1318, 0.25], ["O", "8e", 0.25, 0.3537, 0.25], ["O", "8f", 0, 0.0656, 0.9323], ["O", "8f", 0, 0.217, 0.0483]], "relaxed_in": "PBE0", "starting_structure": "a measured one from the Crystallography Open Database", "before_relaxation": {"space_group": "Cmce", "cell": {"a": 5.413, "b": 27.96, "c": 5.462}, "sites": [["La", "8f", 0, 0.0674, 0.4985], ["La", "8f", 0, 0.1997, 0.4908], ["Ni", "4a", 0, 0, 0], ["Ni", "8f", 0, 0.138, 0.9963], ["O", "8e", 0.25, 0.0057, 0.25], ["O", "8e", 0.25, 0.1338, 0.25], ["O", "8e", 0.25, 0.3549, 0.25], ["O", "8f", 0, 0.0689, 0.9553], ["O", "8f", 0, 0.2147, 0.0301]]}}, "measured": ["Measured at an unlisted temperature: a = 5.413 Å, b = 27.960 Å and c = 5.462 Å (Ling et al., Journal of Solid State Chemistry 152, 517, 2000; COD 1521522). The relaxed volume is 0.2% larger. In the measured cell, the relaxed fractional coordinates put every atom within 0.16 Å of its measured place."], "notes_on_the_results": {"notes": ["Relaxed La₄Ni₃O₁₀: space group Cmce, 34 atoms in the primitive cell, 12.19 Å³ per atom, 7.15 g/cm³", "Neighbours: La1 has 11 O at 2.40 to 2.93 Å [1 more O at 3.11 Å]. La2 has 9 O (8 at 2.37 to 2.76 and 1 at 3.13 Å). Ni1 has 6 O (2 at 1.86 and 4 at 1.95 Å) [NiO₆ octahedron]. Ni2 has 6 O at 1.93 to 2.20 Å [NiO₆ octahedron, uneven bonds]. O1 and O3 have 2 Ni at 1.93 to 1.95 Å (162 to 167° apart) and 4 La (2 at 2.46 to 2.48 and 2 at 2.92 to 2.93 Å). O2 has 2 Ni at 1.95 Å (169° apart) and 4 La (2 at 2.62 and 2 at 2.65 Å). O4 has 2 Ni at 1.86 and 2.06 Å (158° apart) and 3 La (1 at 2.40 and 2 at 2.73 Å). O5 has 1 Ni at 2.20 Å and 5 La (4 at 2.37 to 2.76 and 1 at 3.13 Å). The shortest La–Ni distance is 3.18 Å, La–La 3.65 Å and Ni–Ni 3.84 Å.", "DFT ends in this structure both from the starting structure and from a learned potential's guess. Those two relaxations were in r²SCAN, from whose result PBE0 went on.", "Formation energy: −2.619 eV per atom, from double hcp La (space group P6_3/mmc), fcc Ni (space group Fm-3m, antiferromagnetic in the lowest state that our search found in PBE0, unlike the real metal) and O₂ molecules.", "Magnetism: ferromagnetic, with a net moment of 4.00 μB per formula unit (μ₀M = 0.225 T). The pairs that O bridges at over 140° are Ni–O–Ni at 3.85 Å (158 to 167°) and 3.87 Å (169°). The moments within atomic spheres, whose radii are about 0.4 of each atom's shortest bond and so grow with it, are Ni1 0.97, Ni2 1.46, O3 −0.03, O5 0.06 μB. This order is the lowest that a search in r²SCAN found from 22 collinear starts. In r²SCAN itself, the best order with opposed spins lies 0.1 meV per Ni below parallel spins.", "The d or f electrons can settle in several states. Started from orbitals that a U had ordered, they end 9 meV per atom lower than from the usual start, before PBE0 moves any atom, and that state is given. The U itself isn't in the result. In a metal so small a difference may come from the coarse k-mesh, so the other state may be the lower.", "r²SCAN had relaxed the crystal to 12.18 Å³ per atom.", "Band gap (PBE0): not settled. The run ends with no gap, but an unscreened hybrid keeps a slight overlap of bands that its start had, so a gap of a few tenths of an eV isn't ruled out."]}, "run_times": {"this_calculation": ["The learned potential PET-OMat, first guess at the structure, which DFT may not use (34 atoms): 14 s on 4 vCPUs (AMD EPYC).", "r²SCAN single point, 2 runs (34 atoms): 18 s (60 k-points, light settings) and 36 s (20 k-points, spin-polarised) on 4 vCPUs (Intel Xeon).", "r²SCAN single point, 23 runs (spin-polarised): from 21 s (34 atoms, 60 k-points, light settings) to 3.7 min (68 atoms, 120 k-points) on 16 vCPUs, summing to 25 min.", "r²SCAN relaxation, 4 runs (34 atoms, spin-polarised): from 45 s (40 k-points, 5 steps) to 3.1 min (240 k-points, 6 steps) on 16 vCPUs, summing to 7.3 min.", "r²SCAN single point, 6 runs (spin-polarised, light settings): from 41 s to 10 min (both of those: 34 atoms, 60 k-points) on 16 vCPUs, summing to 23 min.", "r²SCAN relaxation (34 atoms, 100 k-points, spin-polarised, 15 steps): 26 min on 16 vCPUs (AMD EPYC).", "r²SCAN+U single point, 32 runs (spin-polarised): from 13 s (34 atoms, 36 k-points) to 4.0 min (34 atoms, 60 k-points, light settings) on 16 vCPUs, summing to 26 min.", "r²SCAN+U single point, 6 runs (34 atoms, light settings): from 29 s (60 k-points) to 97 s (20 k-points, spin-polarised) on 4 vCPUs (Intel Xeon), summing to 6.7 min.", "r²SCAN+U search for the lowest filling of the orbitals, 2 runs (34 atoms, 9 k-points, spin-polarised, light settings): 59 s to 4.0 min each on 4 vCPUs (Intel Xeon).", "r²SCAN+U single point (34 atoms, 20 k-points, spin-polarised, light settings): 85 s on 4 vCPUs (Intel Xeon).", "PBE0 single point, 2 runs (34 atoms, 30 k-points, spin-polarised): 21 to 23 min each on 32 vCPUs.", "PBEsol+U single point, 5 runs (34 atoms, 9 k-points, spin-polarised): 19 to 49 s each on 4 vCPUs (Intel Xeon), summing to 3.0 min.", "PBEsol+U search for the lowest filling of the orbitals (34 atoms, 9 k-points, spin-polarised, light settings): 9.7 min on 4 vCPUs (Intel Xeon).", "PBEsol+U single point (34 atoms, 9 k-points, spin-polarised): 46 s on 4 vCPUs (Intel Xeon).", "PBE0 relaxation (34 atoms, 30 k-points, spin-polarised, 10 steps): 61 min on 32 vCPUs (AMD EPYC).", "Together these used 87 vCPU-hours."]}}